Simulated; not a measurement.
{"series": "Guests put into the same voids of amorphous Ta₂N, in which only the guest changes", "guest": "Sb", "host": "amorphous Ta₂N", "what": "One extra Sb atom, put in turn into each cell's roomiest void and the roomiest that lies 4.5 Å or more from that, and the lowest way that was found out of the place in which it comes to rest. That can be the site of a host atom, which it has pushed away. These are single hops, often uphill or with neighbours moving too, and not a path across the film.", "method": "Plane-wave PAW DFT in our DFT code, in neutral cells at the host's own lattice, with a Gaussian smearing of 0.1 eV and no vibrational terms. r²SCAN relaxed the atoms to about 0.025 eV/Å, and ran climbing-image elastic bands to 0.06, at the one k-point (¼, ¼, ¼) and without the program's default test that a top has only one unstable direction. Its energies are single points with a search for lower electronic states, on a shifted 2×2×2 mesh, with a smooth cutoff centred on 510 eV, and are extrapolated to no smearing. PBEsol and RPBE have the same structures, scaled to the host's volume in that functional, with no relaxation or search of their own, so a very low barrier can come out negative. They start from r²SCAN's state, or for a foreign guest from V to Ni afresh, with a moment on it.", "search": "The learned potential PET-MAD-S 1.6 let the guest fall, up to six times, to any lower state that it found within 2 Å or behind a barrier under 0.3 eV. It then pulled it in up to 16 directions until it rested in a well 2 Å or more away, and relaxed up to six of those paths. r²SCAN ran up to four of the lowest. From r²SCAN's start, another learned potential then made bands to up to 32 points around the guest, and r²SCAN ran up to three of the lowest. Where r²SCAN met a lower start, both searches proposed again from there, for up to six rounds in all. r²SCAN's lowest band from the last start that moves the guest 1.8 Å or more is given, with any that ends in a well preferred.", "definitions": "The solution energy is the cell's with the guest, less the host's and that of an atom of the guest's element. Where the host relaxed to a lower state once the guest was taken out, that state is the reference (host_settled_by_eV). The barrier is the path's top over its start, and the top over the element is the sum of those two. Any settling of the glass along the path counts in its top and end. Where the guest's resting place includes the chief moves of a still lower state, which the same cell reached once a guest was taken out in another run, that one is the reference (host_settled_in_another_run_by_eV). An element's reference is its crystal, relaxed in each functional: rhombohedral Sb. A rate is (kT/h) exp(−barrier/kT), with that prefactor assumed, for a guest that is already at the start. It ignores the hop back, and so is no rate of diffusion. Neighbours lie within 0.45 Å of the sum of the two covalent radii. Charges and volumes are Bader's, and are null where the program warned of unstable basins at or beside the guest, and for Be, whose charges proved erratic. Moments are Hirshfeld's, and in a host that is otherwise no magnet a small one on the cell alone may be an artefact. atoms_near lists those within 3.6 Å of the guest, by their x, y and z from it in Å. band is at the one k-point, and gives each image's distance of the guest from its start in Å, and its energy in eV. Of the other bands, an unfinished one was usually stopped as too high, so its top is no saddle, and one to no well ends under 0.05 eV below its top. band's_warnings are the program's own codes. estimated_change_at_a_relaxed_volume_eV comes from the pressures and the bulk modulus, and isn't included in any value.", "lab_check": "This missed its check. It rests on three loose measurements of Cu's activation energy, with a mark of 25% on average. The last probably includes the energy of solution, and our mean top over the element is 58% under it. We found no value that we could use for amorphous Ta–N, Ta–Si–N, Ti–Si–N, W–N or a carbide. In 32 scored cases in metallic glasses the same barrier was on average 53% off, and too low in all. So these single hops' barriers and rates shouldn't be taken for those of long-range diffusion. No solution energy was checked.", "known_errors": "Sites differ, so in nitrides and carbides a case's mean solution energy has a standard error of about 0.24 eV (34% of its typical size), and its mean barrier one of 0.23 eV (18%). In other hosts those are 0.16 eV (26%) and 0.18 eV (16%). A missed path leaves a barrier too high, and a missed site leaves a solution energy too high and usually its barrier too low. A settling of the glass that no run exposed counts as binding, and leaves a solution energy too low. The later rounds of the search lowered the first round's top by over 0.1 eV in 161 of 791 voids. In 5% of hops the motion across the top is chiefly the host's, so the barrier of the guest's own step may differ. In 15 cases, a search twice as hard from another seed moved 90 solution energies by a mean of 0.24 eV (31% of their mean size): 22 down and 14 up by over 0.1 eV, and at worst by 2.0. It moved 88 barriers by a mean of 0.29 eV (22% of their mean size): 22 down and 24 up by over 0.1 eV, and at worst by 2.5. It moved those 15 cases' mean barriers by a mean of 0.16 eV (12% of their mean size). Going from the one k-point to the mesh moved 1309 barriers of voids and vacancies by a mean of 0.05 eV (5% of their mean size), and a 3×3×3 mesh then moved 16 voids' barriers by a mean of 0.02 eV (1% of their mean size). VASP's r²SCAN, on the same structures, differed from 23 barriers by a mean of 0.005 eV (0.5% of their mean size). The test of a top's order left 13 voids' barriers unchanged, 12 of them in metallic glasses. Three more, in trial cells of nitrides, gave no comparison, as the repeat found a lower start. No larger cell was tried.", "the_host": {"cells": "3 periodic cells with no surface, chosen from four or five for a low energy and no strong Bragg peak, though so small a cell can be partly ordered or demixed. Learned potentials quenched them from the melt (NEP89, under 1 GPa, at about 600 K/ps; PET-MAD-S 1.6 at about 3000 K/ps), with springs to keep hot anions from pairing. The learned PET-MAD-S 1.6 annealed each briefly and kept whichever of 460 or more local disturbances, swaps of unlike atoms among them, lowered it, and r²SCAN relaxed it to about zero stress. Such a glass can still settle further, and a deposited film can be more porous, less pure or crystalline.", "atoms_in_a_cell": {"N": 36, "Ta": 72}, "in_r²SCAN_without_spin": {"density_g_cm3": 14.87, "one_cell's_rough_bulk_modulus_GPa": 240, "states_at_the_Fermi_level_per_eV_and_atom": 0.42, "mean_Bader_charges_e": {"N": -1.76, "Ta": 0.88}}}, "over_the_voids": {"top_over_the_element_eV": {"count": 6, "mean": {"r²SCAN": 2.71, "PBEsol": 2.53, "RPBE": 2.68}, "r²SCAN's_range": [1.15, 4.47], "r²SCAN's_standard_error": 0.52, "methods'_agreement_beyond_0.05_eV": {"on_each_member's_sign": {"agree": 6, "disagree": 0}, "on_each_pair's_order": {"agree": 13, "disagree": 1, "too_close_to_tell": 1}}}}, "voids": [{"cell": 1, "top_over_the_element_eV": {"r²SCAN": 3.23, "PBEsol": 3.43, "RPBE": 3.13}, "host_settled_in_another_run_by_eV": {"r²SCAN": 0.23}, "in_r²SCAN": {"start's_distance_from_the_void_Å": 1.3, "at_the_start": {"neighbours": {"Ta": {"count": 8, "shortest_Å": 2.66, "mean_Å": 2.91}}, "charge_e": -0.88, "volume_Å³": 24.0, "moment_μB": 0.0, "atoms_near": "Ta 0.78 -2.05 -1.49; Ta -1.44 2.28 -0.60; N -0.32 2.51 1.25; Ta -1.11 1.05 2.44; Ta 2.67 0.84 -0.86; Ta -2.65 -1.09 0.65; Ta -1.78 -0.36 -2.38; Ta -0.25 -2.72 1.27; N -1.29 -1.30 2.46; Ta 1.71 1.64 2.07; N 2.77 -1.22 -1.13; N 3.08 0.27 1.15; N 2.20 2.61 0.29; N 1.68 1.95 -2.27; Ta 0.55 0.73 -3.45"}, "host_atoms_displaced_over_1_Å_at_the_start": {"N": 4}, "rise_in_the_cell's_pressure_on_insertion_GPa": 3.88, "estimated_change_at_a_relaxed_volume_eV": {"solution_energy": -0.21, "barrier": -0.24}, "at_the_top": {"neighbours": {"Ta": {"count": 7, "shortest_Å": 2.63, "mean_Å": 2.9}}, "charge_e": -0.93, "volume_Å³": 26.4, "moment_μB": 0.0, "atoms_near": "Ta -1.57 1.77 1.16; Ta -2.06 -1.35 -1.09; Ta 2.00 -0.95 -1.65; Ta 2.71 0.28 0.67; Ta 0.55 -2.76 0.14; N 2.06 1.95 -0.25; N -0.11 1.63 2.74; N 2.56 -1.90 0.17; Ta -1.50 1.52 -2.38; N -3.01 0.56 -1.16; Ta 0.66 3.25 -0.59; N -1.57 3.12 -0.47"}, "moving_most_across_the_top": "the guest", "at_the_end": {"neighbours": {"Ta": {"count": 9, "shortest_Å": 2.64, "mean_Å": 2.97}}, "charge_e": -1.0, "volume_Å³": 25.6, "moment_μB": 0.0}, "jump_Å": 2.71, "neighbours_left_behind": 4, "other_atoms_that_moved_over_1_Å": ["Ta 2.4", "N 1.5", "N 1.1"], "band": [[0.0, 0.0], [0.1, 0.08], [0.2, 0.58], [0.2, 1.76], [0.5, 2.11], [1.0, 2.8], [1.6, 3.15], [2.1, 2.98], [2.5, 2.82], [2.7, 2.68], [2.7, 2.58]], "other_bands'_tops_eV": ["5.11 (unfinished)", "5.46 (unfinished)", "6.60 (unfinished)"], "moved_with_spin": false, "rise_in_the_cell's_pressure_from_start_to_top_GPa": 1.5}}, {"cell": 1, "top_over_the_element_eV": {"r²SCAN": 1.15, "PBEsol": 1.1, "RPBE": 1.53}, "in_r²SCAN": {"start's_distance_from_the_void_Å": 2.2, "at_the_start": {"neighbours": {"Ta": {"count": 8, "shortest_Å": 2.64, "mean_Å": 2.82}}, "charge_e": -1.1, "volume_Å³": 24.2, "moment_μB": 0.0, "atoms_near": "Ta -1.76 0.37 1.94; Ta 1.23 1.21 2.06; Ta -0.43 1.08 -2.44; Ta -1.57 -2.21 0.42; Ta 0.20 -2.03 -1.87; Ta 2.79 0.06 -0.35; Ta -0.99 2.75 0.32; N 1.71 1.27 -2.19; Ta 1.67 2.72 -0.81; N 2.36 -1.65 -1.74; N -2.62 0.89 -2.25"}, "host_atoms_displaced_over_1_Å_at_the_start": {"N": 3, "Ta": 1}, "rise_in_the_cell's_pressure_on_insertion_GPa": 2.77, "estimated_change_at_a_relaxed_volume_eV": {"solution_energy": -0.15, "barrier": 0.0}, "at_the_top": {"neighbours": {"Ta": {"count": 8, "shortest_Å": 2.58, "mean_Å": 2.82}}, "charge_e": -1.04, "volume_Å³": 23.6, "moment_μB": 0.0, "atoms_near": "Ta 1.54 1.08 -1.76; Ta 0.47 -2.24 1.35; Ta -0.12 0.26 2.67; Ta -2.02 1.89 0.00; Ta -0.63 -0.66 -2.70; Ta 0.56 2.68 0.92; Ta 1.83 -2.01 -1.12; N -1.61 -1.35 2.16; N -2.14 -1.79 -1.56; Ta -2.72 -1.69 0.42"}, "moving_most_across_the_top": "Ta, 2.7 Å from the guest", "at_the_end": {"neighbours": {"Ta": {"count": 9, "shortest_Å": 2.71, "mean_Å": 2.91}}, "charge_e": -1.01, "volume_Å³": 23.6, "moment_μB": 0.0}, "jump_Å": 1.97, "neighbours_left_behind": 3, "other_atoms_that_moved_over_1_Å": ["N 2.1", "Ta 1.9"], "band": [[0.0, 0.0], [0.1, 0.9], [0.1, 1.37], [0.1, 1.14], [0.1, 0.58], [0.7, 1.14], [1.5, 1.55], [1.8, 1.65], [1.9, 1.57], [1.9, 1.37], [2.0, 1.19]], "other_bands'_tops_eV": ["2.90", "2.90 (unfinished)", "3.37 (unfinished)", "3.37 (unfinished)", "8.01 (unfinished)"], "moved_with_spin": false, "rise_in_the_cell's_pressure_from_start_to_top_GPa": 0.0}}, {"cell": 2, "doubts": ["Some of these results are doubtful; see the notes after them."], "top_over_the_element_eV": {"r²SCAN": 3.09, "PBEsol": 2.88, "RPBE": 2.97}, "in_r²SCAN": {"start's_distance_from_the_void_Å": 0.6, "at_the_start": {"neighbours": {"Ta": {"count": 9, "shortest_Å": 2.63, "mean_Å": 2.85}}, "charge_e": -1.08, "volume_Å³": 22.6, "moment_μB": 0.0, "atoms_near": "Ta 2.05 1.63 -0.22; Ta 2.26 -1.17 0.72; Ta -1.95 -0.68 -1.66; Ta -2.33 -0.02 1.33; Ta 0.40 -0.02 2.84; Ta 0.73 0.65 -2.77; Ta -0.45 -2.74 1.08; N -2.34 -1.90 0.30; Ta -1.93 2.36 -0.55; N -1.56 1.38 -2.37; Ta -0.18 2.63 1.74; N 1.78 1.69 2.03; N 0.02 -3.38 -0.98"}, "host_atoms_displaced_over_1_Å_at_the_start": {"Ta": 1}, "rise_in_the_cell's_pressure_on_insertion_GPa": 3.66, "estimated_change_at_a_relaxed_volume_eV": {"solution_energy": -0.26, "barrier": -0.07}, "at_the_top": {"neighbours": {"Ta": {"count": 9, "shortest_Å": 2.57, "mean_Å": 2.87}}, "charge_e": -0.78, "volume_Å³": 20.6, "moment_μB": 0.0, "atoms_near": "Ta 1.88 -0.16 1.75; N -0.37 1.65 1.94; Ta -2.47 0.33 -0.84; N -0.45 -2.59 -0.15; Ta 0.32 1.66 -2.13; Ta -0.16 -1.58 -2.27; Ta 1.27 2.43 0.63; Ta 2.45 -0.28 -1.48; Ta -0.96 -1.93 1.97; Ta 1.55 -2.65 0.36; N -2.75 -0.89 1.11; N 1.22 -0.04 -3.12; N 3.14 -1.12 0.39; N -2.24 -1.63 -1.91; N -1.99 2.34 -1.59; Ta -2.59 1.04 2.04"}, "moving_most_across_the_top": "N, 2.6 Å from the guest", "at_the_end": {"neighbours": {"Ta": {"count": 11, "shortest_Å": 2.53, "mean_Å": 2.96}}, "charge_e": -0.92, "volume_Å³": 20.8, "moment_μB": 0.0}, "jump_Å": 3.33, "neighbours_left_behind": 5, "other_atoms_that_moved_over_1_Å": ["N 2.8", "N 1.4", "Ta 1.3", "Ta 1.3", "N 1.3"], "band": [[0.0, 0.0], [0.6, 0.36], [1.2, 0.65], [1.3, 1.3], [1.4, 0.62], [1.5, 0.11], [1.6, 0.92], [1.9, 0.96], [2.3, 0.93], [3.0, 0.27], [3.3, 0.49]], "band's_warnings": ["neb_end_point"], "other_bands'_tops_eV": ["2.16", "2.16", "3.22 (unfinished)", "4.42 (unfinished)"], "moved_with_spin": false, "rise_in_the_cell's_pressure_from_start_to_top_GPa": 0.47}, "notes_on_the_results": {"doubts": ["The motion across the top is chiefly that of other atoms, so the barrier of the hopping atom's own step may differ."]}}, {"cell": 2, "took_the_site_of_a_host_atom": "N", "doubts": ["Some of these results are doubtful; see the notes after them."], "top_over_the_element_eV": {"r²SCAN": 3.03, "PBEsol": 2.63, "RPBE": 2.96}, "in_r²SCAN": {"start's_distance_from_the_void_Å": 1.6, "at_the_start": {"neighbours": {"Ta": {"count": 8, "shortest_Å": 2.72, "mean_Å": 2.94}}, "charge_e": -0.84, "volume_Å³": 23.3, "moment_μB": 0.0, "atoms_near": "Ta 0.78 -0.43 2.57; Ta -0.36 0.18 -2.71; Ta 2.79 -0.40 -0.13; Ta -1.34 -2.29 1.02; Ta 1.71 1.97 -1.18; Ta -1.13 2.60 0.49; N -2.45 1.42 -0.59; N -0.30 -2.86 -0.89; N 2.57 1.54 0.65; Ta -2.77 0.46 1.28; N -0.10 2.15 -2.35; N -2.92 -1.30 0.02; N 2.17 -1.81 -1.57; Ta -2.09 -2.22 -1.75"}, "host_atoms_displaced_over_1_Å_at_the_start": {"N": 3}, "rise_in_the_cell's_pressure_on_insertion_GPa": 3.97, "estimated_change_at_a_relaxed_volume_eV": {"solution_energy": -0.31, "barrier": 0.03}, "at_the_top": {"neighbours": {"Ta": {"count": 9, "shortest_Å": 2.66, "mean_Å": 3.0}}, "charge_e": -1.03, "volume_Å³": 25.0, "moment_μB": 0.0, "atoms_near": "Ta 0.39 0.05 -2.63; Ta -0.40 -2.43 1.17; Ta -0.53 2.49 0.98; Ta 1.60 -0.16 2.36; Ta -2.14 0.28 1.98; N 0.37 -2.98 -0.83; Ta -2.87 -0.08 -1.20; N 0.68 2.05 -2.29; Ta 2.41 1.83 -1.07; N -2.62 1.78 0.64; Ta -1.57 -2.46 -1.50; N 3.02 1.19 0.91; Ta 3.47 -0.56 -0.07"}, "moving_most_across_the_top": "N, 3.2 Å from the guest", "at_the_end": {"neighbours": {"Ta": {"count": 8, "shortest_Å": 2.67, "mean_Å": 2.85}}, "charge_e": -0.93, "volume_Å³": 24.1, "moment_μB": 0.0}, "jump_Å": 2.13, "neighbours_left_behind": 3, "other_atoms_that_moved_over_1_Å": ["N 2.1", "N 1.5"], "band": [[0.0, 0.0], [0.1, 0.81], [0.2, 1.35], [0.5, 0.96], [0.4, 0.53], [0.7, 0.39], [0.8, 1.61], [0.9, 0.59], [1.0, 0.55], [1.6, 0.77], [2.1, 0.92]], "band's_warnings": ["neb_end_point"], "other_bands'_tops_eV": ["2.73 (unfinished)", "2.82 (unfinished)"], "proposed_paths_that_gave_no_band": 1, "moved_with_spin": false, "rise_in_the_cell's_pressure_from_start_to_top_GPa": -0.2}, "notes_on_the_results": {"doubts": ["The motion across the top is chiefly that of other atoms, so the barrier of the hopping atom's own step may differ."]}}, {"cell": 3, "top_over_the_element_eV": {"r²SCAN": 4.47, "PBEsol": 4.42, "RPBE": 4.29}, "host_settled_in_another_run_by_eV": {"r²SCAN": 1.76}, "in_r²SCAN": {"start's_distance_from_the_void_Å": 1.6, "at_the_start": {"neighbours": {"Ta": {"count": 8, "shortest_Å": 2.69, "mean_Å": 2.91}}, "charge_e": -1.0, "volume_Å³": 25.3, "moment_μB": 0.0, "atoms_near": "Ta 0.18 2.67 0.27; Ta 0.69 -2.09 -1.67; Ta -1.89 -1.64 1.43; Ta 1.64 -2.08 1.15; Ta -2.80 0.64 -0.66; Ta 1.94 0.46 2.23; Ta -0.36 0.31 -2.96; Ta -1.22 0.82 2.74; N 3.03 -0.60 0.52; N -3.00 -1.39 -0.20; N -1.17 -3.00 -1.13; N -0.25 -2.83 1.95; N 1.95 2.69 1.32"}, "host_atoms_displaced_over_1_Å_at_the_start": {"N": 3, "Ta": 1}, "rise_in_the_cell's_pressure_on_insertion_GPa": 2.33, "estimated_change_at_a_relaxed_volume_eV": {"solution_energy": -0.11, "barrier": -0.34}, "at_the_top": {"neighbours": {"Ta": {"count": 6, "shortest_Å": 2.55, "mean_Å": 2.74}}, "charge_e": -1.07, "volume_Å³": 26.1, "moment_μB": 0.0, "atoms_near": "Ta -1.69 -0.87 -1.70; Ta 1.09 -0.53 2.42; Ta 2.29 1.44 -0.04; Ta -0.49 1.86 1.91; Ta 0.91 -2.64 0.00; Ta 0.31 1.44 -2.61; N -1.00 -2.83 -0.68; N 0.86 2.75 -1.17; N 1.58 2.24 1.86; N -1.70 0.81 -2.91; Ta -3.34 -0.22 1.24"}, "moving_most_across_the_top": "the guest", "at_the_end": {"neighbours": {"Ta": {"count": 9, "shortest_Å": 2.63, "mean_Å": 2.98}}, "charge_e": -0.95, "volume_Å³": 24.4, "moment_μB": 0.0}, "jump_Å": 4.26, "neighbours_left_behind": 5, "other_atoms_that_moved_over_1_Å": ["Ta 2.4", "N 1.6", "Ta 1.6", "N 1.2"], "band": [[0.0, 0.0], [0.2, 0.44], [1.2, 2.94], [2.5, 4.52], [3.2, 4.13], [4.1, 3.51], [4.3, 2.9]], "other_bands'_tops_eV": ["4.82", "4.82"], "moved_with_spin": false, "rise_in_the_cell's_pressure_from_start_to_top_GPa": 2.42}}, {"cell": 3, "took_the_site_of_a_host_atom": "N", "doubts": ["Some of these results are doubtful; see the notes after them."], "top_over_the_element_eV": {"r²SCAN": 1.32, "PBEsol": 0.7, "RPBE": 1.21}, "in_r²SCAN": {"start's_distance_from_the_void_Å": 2.4, "at_the_start": {"neighbours": {"Ta": {"count": 8, "shortest_Å": 2.61, "mean_Å": 2.81}}, "charge_e": -1.05, "volume_Å³": 23.4, "moment_μB": 0.0, "atoms_near": "Ta 2.61 -0.08 0.19; Ta -2.15 1.49 0.68; Ta -2.21 -1.26 -0.97; Ta 1.39 2.32 -0.33; Ta -1.07 -1.93 1.72; Ta 0.66 -2.63 -0.74; Ta 0.87 0.66 2.75; N -2.56 0.84 -1.33; N 2.37 -1.27 -1.54; Ta 1.49 0.46 -2.76; N -0.99 2.08 2.44; N -1.36 -3.10 -0.12; N -1.37 3.19 -0.29; N 0.81 2.51 -2.31; N -0.46 0.33 -3.49"}, "host_atoms_displaced_over_1_Å_at_the_start": {"N": 1, "Ta": 1}, "rise_in_the_cell's_pressure_on_insertion_GPa": 2.45, "estimated_change_at_a_relaxed_volume_eV": {"solution_energy": -0.12, "barrier": -0.09}, "at_the_top": {"neighbours": {"Ta": {"count": 8, "shortest_Å": 2.61, "mean_Å": 2.79}}, "charge_e": -1.06, "volume_Å³": 23.1, "moment_μB": 0.0, "atoms_near": "Ta 2.61 -0.02 0.12; Ta -2.15 1.48 0.60; Ta -2.19 -1.26 -1.04; Ta 1.30 2.36 -0.44; Ta 0.67 -2.58 -0.77; Ta -1.06 -1.95 1.67; Ta 0.85 0.60 2.72; N -2.55 0.83 -1.41; Ta 1.40 0.34 -2.74; N 2.37 -1.24 -1.58; N -0.99 2.06 2.37; N -1.36 -3.10 -0.17; N -1.23 3.15 -0.35; N 0.85 2.44 -2.45; N 0.73 -3.22 1.39"}, "moving_most_across_the_top": "N, 6.9 Å from the guest", "at_the_end": {"neighbours": {"Ta": {"count": 9, "shortest_Å": 2.82, "mean_Å": 2.96}}, "charge_e": -0.82, "volume_Å³": 23.8, "moment_μB": 0.0}, "jump_Å": 2.07, "neighbours_left_behind": 2, "other_atoms_that_moved_over_1_Å": ["N 1.7", "Ta 1.5", "N 1.3", "Ta 1.0"], "band": [[0.0, 0.0], [0.0, 0.16], [0.1, 0.39], [0.1, -0.25], [0.2, -0.42], [0.3, -0.41], [0.6, -0.14], [1.2, 0.36], [1.5, -0.24], [1.8, -0.82], [2.1, -1.23]], "other_bands'_tops_eV": ["2.87", "2.87 (unfinished)"], "moved_with_spin": false, "rise_in_the_cell's_pressure_from_start_to_top_GPa": 0.77}, "notes_on_the_results": {"doubts": ["The motion across the top is chiefly that of other atoms, so the barrier of the hopping atom's own step may differ."]}}], "run_times": ["a search for paths on the learned potential PET-MAD-S 1.6 (109 atoms): 4,522 s on 16 vCPUs (AMD EPYC).", "r²SCAN relaxations and elastic bands in our DFT code, for a guest in a void, 6 runs (109 atoms): 1,344 to 3,217 s each on 16 vCPUs (Intel Xeon 6975P-C).", "searches for saddles and their ends with a learned potential, and not DFT, 6 runs (109 atoms): 39 to 130 s each on one shared H100.", "r²SCAN relaxations and elastic bands in our DFT code, for a guest in a void, 9 runs (109 atoms): 29 to 158 s each on one H100.", "a search for paths on the learned potential PET-MAD-S 1.6, 3 runs (109 atoms): 924 to 2,519 s each on 4 vCPUs (AMD EPYC, Intel Xeon).", "searches for lower electronic states, and single points in r²SCAN, PBEsol and RPBE, in our DFT code, 8 runs (108 to 109 atoms): 53 to 198 s each on one H100.", "r²SCAN relaxation of an element's crystal in our DFT code (2 atoms): 18 s on 8 vCPUs (AMD EPYC).", "PBEsol relaxation of an element's crystal in our DFT code (2 atoms): 12 s on 8 vCPUs (AMD EPYC).", "RPBE relaxation of an element's crystal in our DFT code (2 atoms): 16 s on 8 vCPUs (AMD EPYC).", "searches for lower electronic states, and single points in r²SCAN, PBEsol and RPBE, in our DFT code, 2 runs (108 atoms): 59 to 64 s each on one H200."]}